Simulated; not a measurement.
{"material": "amorphous SiO₂/largely crystalline HfO₂ with an oxide layer of 75% Ba and 25% Rb", "family": "dipole layers between amorphous silica and largely crystalline hafnia", "design": {"dopant": "Ba", "codopant": "Rb", "share": 25}, "added_cations_1e14_per_cm2": {"Ba": 5.44, "Rb": 1.81}, "method": "Learned potentials made this structure. NEP89 quenched the two films, and PET-MAD relaxed them, and then, with every mass set to 25 u, melted the middle of the stack at 5000 K, held it at 3200 K for 4.5 ps, cooled it to 1400 K in 9 ps and then to 100 K, and relaxed it. r²SCAN at 500 eV (PAW, Γ point, dipole correction) then relaxed it for up to 12 steps, towards 0.12 eV/Å. Atoms tagged 0 stayed where the potentials put them, and those tagged 2 moved as one body. The undoped stacks' and crystalline oxides' values were calculated beforehand in the DFT code, with the same PAW files. A threshold shift is the vacuum step of a blank, which is the same stack with a layer of HfO₂, less this stack's.", "check_against_measurements": "This method missed its check: for six elements, differences between mean shifts were 0.32 V off, where 0.25 was allowed and predicting no change gives 0.44. That supports a large change's direction, and not its size. The other quantities are unchecked. No measured shift was compared for Ba. No measured shift was compared for Rb.", "limits": "There is no silicon channel, gate metal or fixed charge, and the layer was put at the interface by hand. The potentials have no explicit long-range electrostatics. PET-MAD's energies favour large dipoles more than r²SCAN's do, so it probably exaggerates differences between layers. The slab's free faces can set its gap. The melt's height is fixed by an assumed volume for each oxide, which the added thickness mostly repeats.", "note": "This is one small glass. Its step scatters from glass to glass by 0.6 to 1.2 V, depending on the layer, so only the mean of many is a prediction. A state's shares are as the DFT code divides it among the atoms, and another division would give other shares.", "zero_of_the_shifts": "The blank only adds HfO₂ to HfO₂, which should shift nothing, yet its vacuum step lies 0.26 ± 0.05 V from that of the stack with no layer, for an unknown cause. So the zero of these shifts is unsure by about that much, and those from the blank were mostly more negative than the measured ones.", "threshold_shift_of_all_cells_V": {"mean": -1.419, "standard_error": 0.091, "cells": 123, "mean_from_the_stack_with_no_layer": -1.155}, "r2SCAN": {"vacuum_step_hafnia_less_silica_eV": 0.174, "slab_gap_eV": 3.357, "highest_filled_state_shares": {"Si": 0.0, "O": 0.89, "Hf": 0.01, "Ba": 0.1, "Rb": 0.0}, "lowest_empty_state_shares": {"Si": 0.14, "O": 0.57, "Hf": 0.01, "Ba": 0.22, "Rb": 0.05}, "threshold_shift_V": -1.026, "largest_force_left_eV_per_angstrom": 0.04, "dopants": {"Ba": {"effective_coordination_number": 4.39, "oxygen_bond_angstrom": 2.611, "share_of_its_oxygens_on_Si": 0.6, "share_of_its_oxygens_on_Hf": 0.45}, "Rb": {"effective_coordination_number": 6.96, "oxygen_bond_angstrom": 2.972, "share_of_its_oxygens_on_Si": 0.6, "share_of_its_oxygens_on_Hf": 0.4}}, "Si_O_Si_bridges": 44, "oxygens_on_one_Si": 8, "O_O_bonds": 0}, "structure_from_the_learned_potentials": {"cell_angstrom": [10.5, 10.5, 30.0], "elements": "Si O Si O O O O O O Si O O O O Si Si O Si O Si O O O O Si O Si Si O O Si O O Si Si Si O O O Si O Si O O O Si Si Si Si O O O O O O O O O O O Si Si O O Si O O Si O O O O O O O Hf Hf O O Hf O O O Hf O O Hf O Hf O O Hf O Hf O O Hf Hf O O Hf O O Hf O O O O Hf Hf Hf O O O O O Hf O Hf O O O O O O O O Hf Hf O O O Hf Hf Hf O O O O O O Hf Hf O O O Ba Rb O Ba Ba Ba O O O Ba Rb O Ba", "tags": "000101000011010100011110011110011111011001010010000110010001110111100011112121111121212121212111112212112121222211122122222112111221221212221222111111111111111", "positions_angstrom": [[9.522, 5.212, 6.66], [1.116, 10.161, 7.871], [8.882, 2.516, 6.654], [9.339, 0.658, 14.257], [2.77, 6.05, 5.828], [1.369, 9.806, 16.869], [8.828, 3.955, 5.876], [6.67, 3.954, 9.226], [2.35, 8.626, 5.946], [1.227, 9.735, 6.281], [0.23, 7.952, 12.669], [0.339, 5.294, 12.405], [7.623, 1.512, 6.386], [4.724, 8.174, 10.395], [9.323, 7.994, 6.6], [3.122, 4.57, 9.43], [2.025, 3.406, 5.565], [4.542, 7.228, 9.111], [2.175, 1.933, 7.616], [2.918, 0.574, 11.673], [7.668, 3.008, 12.616], [0.132, 1.138, 9.421], [2.964, 1.848, 12.606], [5.944, 7.46, 8.292], [6.15, 8.318, 6.912], [4.148, 10.034, 11.985], [0.076, 6.525, 13.571], [10.336, 8.049, 9.629], [2.695, 0.766, 10.012], [8.635, 5.38, 8.028], [1.447, 2.0, 6.159], [8.395, 1.205, 10.679], [5.919, 2.045, 11.034], [7.354, 1.708, 11.806], [0.107, 5.162, 10.789], [7.795, 0.321, 14.244], [1.71, 0.561, 5.438], [4.114, 3.289, 9.781], [5.279, 7.688, 13.034], [3.375, 7.465, 6.396], [9.518, 6.581, 5.818], [6.837, 10.274, 16.345], [7.717, 8.217, 6.492], [4.126, 5.798, 9.812], [3.365, 7.484, 8.022], [2.111, 4.739, 6.542], [1.465, 8.551, 11.818], [8.258, 4.146, 9.003], [6.875, 0.624, 7.553], [3.033, 4.495, 7.837], [9.944, 7.774, 8.106], [7.103, 0.401, 12.775], [7.294, 9.375, 14.946], [5.924, 9.937, 7.005], [8.842, 2.826, 8.251], [9.452, 9.314, 10.165], [4.935, 7.755, 5.941], [0.576, 4.932, 7.04], [10.242, 9.147, 5.912], [1.324, 8.391, 10.187], [9.198, 0.344, 9.593], [5.636, 2.702, 9.584], [5.98, 1.523, 8.545], [10.039, 6.624, 10.329], [4.333, 8.392, 11.99], [9.316, 4.257, 10.292], [9.052, 6.415, 14.073], [1.67, 0.915, 8.768], [10.326, 1.927, 6.282], [8.086, 10.448, 8.398], [1.622, 4.701, 10.141], [1.586, 10.146, 12.165], [8.185, 10.076, 17.188], [6.642, 6.055, 19.073], [1.404, 4.635, 24.557], [1.402, 10.263, 18.85], [8.41, 6.08, 23.027], [1.416, 8.91, 20.495], [8.191, 3.528, 20.058], [10.159, 7.767, 20.442], [10.302, 6.445, 18.848], [1.439, 1.115, 20.778], [6.653, 2.244, 22.551], [10.178, 2.425, 20.329], [1.398, 2.192, 24.495], [6.091, 4.406, 14.663], [3.153, 3.487, 24.134], [1.367, 6.368, 20.961], [6.654, 3.494, 24.138], [2.982, 3.924, 18.831], [4.908, 9.886, 24.554], [3.132, 2.4, 20.314], [10.151, 7.487, 22.536], [3.141, 7.825, 20.45], [8.412, 8.839, 20.733], [4.906, 8.862, 20.69], [8.416, 10.253, 19.224], [4.953, 10.21, 19.127], [6.658, 10.214, 22.741], [8.41, 9.892, 24.552], [6.645, 2.328, 20.454], [3.158, 4.958, 22.742], [2.897, 6.479, 18.919], [6.672, 7.608, 20.433], [10.154, 10.213, 22.73], [6.985, 1.195, 15.432], [3.152, 2.237, 22.546], [1.404, 3.595, 20.798], [4.908, 0.829, 23.032], [10.157, 8.741, 24.12], [1.405, 0.826, 23.019], [10.146, 2.241, 22.54], [3.187, 1.088, 18.79], [10.178, 1.067, 18.866], [8.51, 6.32, 20.823], [8.406, 2.199, 24.503], [4.908, 6.076, 23.03], [4.691, 5.726, 17.08], [3.159, 8.739, 24.124], [6.668, 7.492, 22.545], [3.161, 7.486, 22.541], [3.159, 10.21, 22.733], [4.902, 4.638, 24.562], [3.28, 9.058, 18.745], [4.784, 6.343, 20.837], [1.407, 7.444, 24.49], [4.85, 1.08, 20.866], [1.379, 5.041, 19.414], [8.598, 5.208, 18.918], [8.417, 7.448, 24.502], [6.656, 4.965, 22.748], [10.306, 3.894, 18.83], [8.405, 0.833, 23.025], [1.406, 6.072, 23.023], [4.65, 5.312, 18.976], [4.9, 2.194, 24.508], [8.448, 1.096, 20.89], [4.912, 7.445, 24.5], [8.407, 4.642, 24.559], [10.156, 4.959, 22.738], [5.136, 3.522, 19.935], [6.662, 8.742, 24.13], [10.153, 3.488, 24.13], [1.408, 9.886, 24.545], [10.068, 9.06, 18.831], [5.361, 10.054, 16.922], [9.721, 7.869, 16.523], [4.989, 2.743, 16.739], [8.37, 5.432, 16.998], [6.439, 6.626, 15.495], [8.492, 3.801, 14.837], [3.031, 7.672, 16.502], [6.671, 8.983, 18.969], [1.081, 6.665, 14.82], [2.815, 7.785, 12.235], [4.848, 3.959, 12.772], [7.768, 8.025, 12.036], [6.642, 1.085, 18.905], [1.206, 0.644, 14.708]]}, "structure_after_r2SCAN": {"cell_angstrom": [10.5, 10.5, 30.0], "elements": "Si O Si O O O O O O Si O O O O Si Si O Si O Si O O O O Si O Si Si O O Si O O Si Si Si O O O Si O Si O O O Si Si Si Si O O O O O O O O O O O Si Si O O Si O O Si O O O O O O O Hf Hf O O Hf O O O Hf O O Hf O Hf O O Hf O Hf O O Hf Hf O O Hf O O Hf O O O O Hf Hf Hf O O O O O Hf O Hf O O O O O O O O Hf Hf O O O Hf Hf Hf O O O O O O Hf Hf O O O Ba Rb O Ba Ba Ba O O O Ba Rb O Ba", "tags": "000101000011010100011110011110011111011001010010000110010001110111100011112121111121212121212111112212112121222211122122222112111221221212221222111111111111111", "positions_angstrom": [[9.522, 5.212, 6.66], [1.116, 10.161, 7.871], [8.882, 2.516, 6.654], [9.229, 0.649, 14.193], [2.77, 6.05, 5.828], [1.158, 9.908, 16.664], [8.828, 3.955, 5.876], [6.67, 3.954, 9.226], [2.35, 8.626, 5.946], [1.227, 9.735, 6.281], [0.204, 7.956, 12.621], [0.352, 5.284, 12.37], [7.623, 1.512, 6.386], [4.68, 8.215, 10.358], [9.323, 7.994, 6.6], [3.122, 4.572, 9.428], [2.025, 3.406, 5.565], [4.542, 7.228, 9.111], [2.175, 1.933, 7.616], [2.9, 0.591, 11.665], [7.661, 3.034, 12.565], [0.135, 1.144, 9.409], [2.931, 1.887, 12.564], [5.944, 7.46, 8.292], [6.15, 8.318, 6.912], [4.129, 10.057, 11.984], [0.029, 6.516, 13.507], [10.33, 8.063, 9.632], [2.701, 0.765, 9.997], [8.635, 5.38, 8.028], [1.447, 2.0, 6.159], [8.392, 1.276, 10.616], [5.894, 2.067, 11.014], [7.341, 1.74, 11.753], [0.11, 5.164, 10.766], [7.683, 0.329, 14.133], [1.71, 0.561, 5.438], [4.102, 3.285, 9.748], [5.267, 7.671, 12.958], [3.375, 7.465, 6.396], [9.518, 6.581, 5.818], [6.602, 10.314, 16.162], [7.717, 8.217, 6.492], [4.139, 5.796, 9.801], [3.365, 7.484, 8.022], [2.111, 4.739, 6.542], [1.444, 8.577, 11.803], [8.258, 4.146, 9.003], [6.875, 0.624, 7.553], [3.033, 4.495, 7.837], [9.944, 7.774, 8.106], [7.068, 0.394, 12.636], [7.123, 9.394, 14.795], [5.924, 9.937, 7.005], [8.842, 2.826, 8.251], [9.446, 9.33, 10.163], [4.935, 7.755, 5.941], [0.576, 4.932, 7.04], [10.242, 9.147, 5.912], [1.318, 8.42, 10.167], [9.196, 0.358, 9.589], [5.623, 2.709, 9.57], [5.98, 1.523, 8.545], [10.051, 6.625, 10.304], [4.31, 8.418, 11.961], [9.316, 4.263, 10.28], [8.995, 6.414, 13.948], [1.67, 0.915, 8.768], [10.326, 1.927, 6.282], [8.086, 10.448, 8.398], [1.622, 4.705, 10.114], [1.561, 10.174, 12.143], [7.95, 10.136, 17.005], [6.4, 6.168, 18.817], [1.158, 4.728, 24.325], [1.167, 10.357, 18.674], [8.163, 6.173, 22.795], [1.179, 9.005, 20.296], [7.947, 3.614, 19.81], [9.926, 7.862, 20.226], [10.07, 6.55, 18.629], [1.202, 1.203, 20.52], [6.406, 2.338, 22.319], [9.924, 2.528, 20.094], [1.151, 2.285, 24.262], [6.056, 4.406, 14.614], [2.906, 3.581, 23.901], [1.134, 6.462, 20.726], [6.408, 3.588, 23.906], [2.741, 4.008, 18.607], [4.661, 9.979, 24.322], [2.887, 2.494, 20.081], [9.905, 7.58, 22.304], [2.901, 7.907, 20.232], [8.165, 8.928, 20.508], [4.663, 8.96, 20.483], [8.175, 10.344, 19.023], [4.709, 10.304, 18.935], [6.411, 10.307, 22.508], [8.164, 9.985, 24.319], [6.403, 2.416, 20.225], [2.911, 5.052, 22.51], [2.67, 6.573, 18.682], [6.422, 7.698, 20.208], [9.907, 10.307, 22.498], [6.793, 1.223, 15.241], [2.906, 2.33, 22.314], [1.156, 3.689, 20.564], [4.661, 0.922, 22.799], [9.911, 8.834, 23.888], [1.158, 0.919, 22.787], [9.9, 2.334, 22.308], [2.957, 1.196, 18.548], [9.927, 1.175, 18.638], [8.264, 6.412, 20.591], [8.159, 2.292, 24.271], [4.661, 6.17, 22.798], [4.437, 5.747, 16.848], [2.912, 8.833, 23.892], [6.421, 7.586, 22.313], [2.914, 7.579, 22.309], [2.913, 10.303, 22.501], [4.655, 4.731, 24.33], [3.033, 9.164, 18.55], [4.548, 6.433, 20.602], [1.16, 7.537, 24.257], [4.608, 1.179, 20.63], [1.143, 5.133, 19.183], [8.371, 5.312, 18.724], [8.17, 7.542, 24.27], [6.41, 5.058, 22.516], [10.068, 3.99, 18.597], [8.159, 0.926, 22.793], [1.16, 6.165, 22.791], [4.411, 5.388, 18.751], [4.654, 2.288, 24.275], [8.197, 1.197, 20.656], [4.666, 7.538, 24.268], [8.16, 4.736, 24.326], [9.91, 5.052, 22.505], [4.912, 3.611, 19.682], [6.416, 8.835, 23.898], [9.906, 3.582, 23.897], [1.162, 9.979, 24.312], [9.846, 9.173, 18.631], [5.111, 10.092, 16.69], [9.584, 8.03, 16.314], [4.692, 2.763, 16.517], [8.187, 5.528, 16.802], [6.3, 6.662, 15.458], [8.407, 3.789, 14.859], [2.901, 7.8, 16.296], [6.415, 9.078, 18.756], [1.027, 6.631, 14.753], [2.795, 7.818, 12.217], [4.87, 4.016, 12.721], [7.748, 8.019, 12.017], [6.394, 1.183, 18.664], [1.109, 0.85, 14.63]]}, "run_times": ["melt and quench of 2 cells with the learned potential PET-MAD, 64 runs (159 atoms): 1,761 to 6,635 s each on 4 vCPUs (AMD EPYC, Intel Xeon).", "r²SCAN relaxation, 123 runs (159 atoms): 126 to 4,817 s each on 16 vCPUs (AMD EPYC, Intel Xeon).", "HSE06 single point, 4 runs (159 atoms): 655 to 1,001 s each on 16 vCPUs (Intel Xeon)."]}